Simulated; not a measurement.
{"formula": "BaSrMn2O6", "space_group": "P6_3/mmc", "property": "lattice thermal conductivity", "of": {"temperature_K": 600}, "method": {"name": "the phonons' Boltzmann equation with three-phonon, four-phonon and isotope scattering but none by spins, and wave-like tunnelling between branches, on forces from r²SCAN+U", "program": "The DFT code, phono3py 4.13 and FourPhonon 1.3, with our own scripts for the force constants", "known_error": "In our test of r²SCAN near 300 K on 7 crystals with such strongly damped phonons, it was typically a factor of 1.4 from the measured value, and mostly too low. None of those was a metal or a magnet, or held hydrogen."}, "notes": ["Ba and Sr are ordered here on sites with like surroundings, over which a real sample may mix them at random. The conductivity is the ordered model's. Scattering by disorder is left out, so the disordered alloy's may be several times lower, above all where it mixes unlike masses.", "The conductivity is a mean over directions, for the perfect lattice as it is at 0 K, whether or not that survives to this temperature.", "The force constants were fitted to the forces in 50 randomly displaced supercells, with Born charges found by perturbation theory with PBEsol+U, on the crystal as relaxed in that, with a U of 3.9 eV on Mn.", "The forces are those of the antiferromagnetic state that was calculated, at 0 K. Heat that the spins carry is left out, and so is their scattering of phonons. That scattering would lower the lattice's part, above all where the spins are disordered. In our test at 300 K, MnF₂, MnO and MnTe, and NiO and Fe₂O₃ with a U, came out at 0.7 to 1.4 times their measured conductivities, but Cr₂O₃ at 3.4 times.", "The strongest bonds set the cubic forces' share, which says little of a loosely held atom.", "The carriers' medians are weighted by the heat that each mode carries, and that of the free path needn't be the product of the other two. These medians follow whichever modes still carry the heat, so more scattering can raise them.", "Branches are counted from the lowest at each wavevector.", "The phonons' mesh has 405 wavevectors, and a listed mode's share of the heat is that of all its equivalent wavevectors together. The modes nearest Γ also stand for the longer waves that the mesh misses, so their shares, and those of the lowest frequencies, depend on the mesh. The four-phonon rates are sampled at random, so the lifetime and share of a mode that is scattered mostly that way can be far off.", "Tunnelling between branches is in the conductivity, and is left out of the shares of the heat and of the medians.", "An element's sites are numbered in the order in which the structure lists them.", "The heat capacity and the diffusivity too are the vibrations' alone.", "Wavevectors q are in the reciprocal axes of the conventional cell.", "The remaining notes are on the crystal's structure and ground state.", "In our tests on oxides, the gap in r²SCAN with a U missed measured ones by 0.5 eV on average, and was about as often too wide as too narrow.", "r²SCAN+U can choose the wrong magnetic order, or give one to a crystal that really has none."], "caution": "Some of these results are doubtful; see the notes after them.", "values": {"conductivity_W_per_m_K": 2.5, "conductivity_by_axis_W_per_m_K": {"a": 2.4, "b": 2.4, "c": 2.8}, "isotopically_pure_conductivity_W_per_m_K": 2.5, "conductivity_in_100_nm_grains_W_per_m_K": 2.3, "conductivity_by_axis_within_one_100_nm_grain_W_per_m_K": {"a": 2.1, "b": 2.1, "c": 2.6}, "frequency_below_which_heat_is_carried_in_100_nm_grains_cm-1": {"50%": 103, "90%": 418}, "percent_of_heat_by_the_lowest_three_branches_in_100_nm_grains": 32, "lattice_thermal_diffusivity_mm2_per_s": 0.8, "isochoric_heat_capacity_MJ_per_m3_K": 3.16, "heat_carriers": {"median_free_path_nm": 3.4, "median_speed_km_per_s": 2.9, "median_lifetime_ps": 1.4, "percent_of_heat_capacity_that_carries_half_the_heat": 2.2}, "frequency_below_which_heat_is_carried_cm-1": {"50%": 93, "90%": 387}, "percent_of_heat_by_frequency_cm-1": {"0 to 50": 28, "50 to 100": 27, "100 to 150": 6, "150 to 200": 10, "200 to 250": 8, "250 to 300": 3, "300 to 350": 6, "350 to 400": 3, "400 to 450": 3, "450 to 500": 3, "over 500": 4}, "percent_of_heat_by_branch": {"1": 11, "2": 16, "3": 11, "4": 5, "5": 9, "6": 3, "7 to 60": 45}, "modes_that_carry_the_most_heat": [{"branch": 3, "at": "q = (1/9, 0, 0)", "equivalent_wavevectors": 6, "frequency_cm-1": 50, "speed_km_per_s": 6.2, "lifetime_ps": 6.7, "percent_of_heat": 6.0}, {"branch": 2, "at": "q = (1/9, 0, 0)", "equivalent_wavevectors": 6, "frequency_cm-1": 29, "speed_km_per_s": 3.7, "lifetime_ps": 18, "percent_of_heat": 5.8}, {"branch": 1, "at": "q = (1/9, 0, 0)", "equivalent_wavevectors": 6, "frequency_cm-1": 27, "speed_km_per_s": 3.3, "lifetime_ps": 14, "percent_of_heat": 3.6}, {"branch": 2, "at": "q = (1/9, 0, 1/5)", "equivalent_wavevectors": 12, "frequency_cm-1": 42, "speed_km_per_s": 3.4, "lifetime_ps": 7.1, "percent_of_heat": 3.2}, {"branch": 1, "at": "q = (1/9, 0, 1/5)", "equivalent_wavevectors": 12, "frequency_cm-1": 38, "speed_km_per_s": 3.3, "lifetime_ps": 5.8, "percent_of_heat": 2.6}, {"branch": 4, "at": "q = (1/9, 0, 1/5)", "equivalent_wavevectors": 12, "frequency_cm-1": 63, "speed_km_per_s": 4.8, "lifetime_ps": 2.8, "percent_of_heat": 2.6}, {"branch": 5, "at": "q = (0, 0, 1/5)", "equivalent_wavevectors": 2, "frequency_cm-1": 49, "speed_km_per_s": 5.6, "lifetime_ps": 9.6, "percent_of_heat": 2.5}, {"branch": 2, "at": "q = (1/9, 1/9, 1/5)", "equivalent_wavevectors": 12, "frequency_cm-1": 55, "speed_km_per_s": 3.3, "lifetime_ps": 5.2, "percent_of_heat": 1.8}], "heat_capacity_weighted_anharmonic_linewidth_percent_of_frequency": 4.5, "cubic_forces_at_classical_thermal_displacements_percent_of_harmonic": 21, "four_phonon_percent_of_heat_carrying_phonons_scattering": 22, "tunnelling_percent_of_conductivity": 23}, "structure": {"cell": {"a": 5.566, "c": 9.108}, "sites": [["Ba", "2a", 0, 0, 0], ["Sr", "2c", "1/3", "2/3", 0.25], ["Mn", "4f", "1/3", "2/3", 0.6122], ["O", "6g", 0.5, 0, 0], ["O", "6h", 0.8146, 0.6292, 0.25]], "relaxed_in": "r²SCAN+U (U = 1.7 eV on Mn)", "starting_structure": "a calculated one from the Materials Project"}, "ground_state": {"method": "r²SCAN+U", "program": "dft", "energy_above_hull_meV_per_atom": 2, "magnetic_order": "antiferromagnetic"}, "notes_on_the_results": {"notes": ["The conductivity would be 26% higher without four-phonon scattering, and 1% lower in the relaxation-time approximation.", "Our own correction for the longest sound waves, which phono3py's mesh samples poorly, gives 9% of the conductivity.", "The grains' walls are taken to scatter every phonon. The conductivity in grains includes 0.58 W/(m K) of tunnelling, which was calculated again with the walls' scattering added to the modes' widths. The values by axis within one grain include tunnelling.", "Tunnelling isn't calculated again for the mean values without four-phonon scattering and with one isotope of each element, but is held at 0.58 W/(m K).", "By the fitted force constants, the lowest optical mode at Γ is 41 cm⁻¹, moving the atoms mostly perpendicular to c, with 51% of its kinetic energy on O (46% on O1), 32% on Ba and 17% on Mn; and the lowest mode of the waves that double the cell, at A, is 47 cm⁻¹, moving the atoms mostly perpendicular to c, with 36% of its kinetic energy on Ba, 28% on O (23% on O1), 20% on Mn and 16% on Sr. A mode can be low because its atoms are heavy, so these shares needn't show which atom is held most loosely.", "At 600 K its phonons are strongly damped. Heat then also shifts their frequencies, which is left out, and can change the value by a third or more.", "A separate calculation of its harmonic spectrum, by frozen waves, found no imaginary mode at its own wavevectors."]}, "run_times": {"this_property": ["Drawing of randomly displaced supercells: 2 s on 4 vCPUs (AMD EPYC).", "r²SCAN+U single point, 54 runs (spin-polarised): from 13 s (60 atoms, 2×2×2 k-mesh) to 60 s (100 atoms, 2×2×2 k-mesh) on 16 vCPUs (AMD EPYC), summing to 26 min.", "PBEsol+U single point, 2 runs (20 atoms, spin-polarised): 19 s (48 k-points) and 39 s (196 k-points) on 4 vCPUs (AMD EPYC).", "PBEsol+U relaxation (20 atoms, 48 k-points, spin-polarised, 5 steps): 32 s on 4 vCPUs (AMD EPYC).", "PBEsol+U single point with band energies (20 atoms, 196 k-points, bands at 48 k-points, spin-polarised): 21 s on 16 vCPUs (AMD EPYC).", "PBEsol+U single point with band energies (20 atoms, 196 k-points, bands at 3 k-points, spin-polarised): 39 s on 4 vCPUs (AMD EPYC).", "PBEsol+U DFPT permittivity and Born charges with their ground state (20 atoms, 75 k-points, further k-points of its own for the field's response, spin-polarised): 37 s on 16 vCPUs (AMD EPYC).", "phono3py and FourPhonon, phonon Boltzmann transport with three-phonon scattering and randomly sampled four-phonon processes, after a fit of force constants to given forces (20 atoms, 405 three-phonon q-points): 4.1 min on 16 vCPUs (AMD EPYC).", "Together these used 8.6 vCPU-hours."]}}